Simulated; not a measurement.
{"formula": "BaAl4Se7", "space_group": "Pc", "property": "surface energy and band edges", "of": {"face": "(0 1 1)", "terminations": ["half a plane of BaSe, with Al at 0.50 Å beneath it as cut", "half a plane of BaSe, with Al at 0.25 Å beneath it as cut"]}, "method": {"name": "r²SCAN+rVV10 on a slab", "program": "dft"}, "notes": ["The cut leaves half of one plane on each side, and a face that ends in a whole plane can have very different values.", "The slab's two sides differ, so its energy and stress are their means, and any pair of numbers is in the order of the terminations.", "The slab is bare and stoichiometric. A learned potential (PET-OMat) chose its cut.", "The remaining notes are on the crystal's structure and ground state.", "The gap in r²SCAN+rVV10 is typically 20 to 30% too narrow, by our tests."], "caution": "Some of these results are doubtful; see the notes after them.", "structure": {"cell": {"a": 7.652, "b": 6.523, "c": 14.704, "beta": 121.17}, "sites": [["Ba", "2a", 0, 0.1444, 0], ["Al", "2a", 0.0739, 0.3452, 0.3184], ["Al", "2a", 0.3296, 0.1345, 0.8209], ["Al", "2a", 0.559, 0.338, 0.3051], ["Al", "2a", 0.5652, 0.4882, 0.0445], ["Se", "2a", 0.0025, -0.0003, 0.2673], ["Se", "2a", 0.2393, 0.394, 0.5025], ["Se", "2a", 0.2402, 0.4791, 0.739], ["Se", "2a", 0.4703, 0.0125, 0.2253], ["Se", "2a", 0.5596, 0.1358, 0.0061], ["Se", "2a", 0.7481, 0.4745, 0.7401], ["Se", "2a", 0.7788, 0.3522, 0.4913]], "relaxed_in": "r²SCAN+rVV10", "starting_structure": "a measured one from the Crystallography Open Database", "slab": {"atoms": 144, "thickness_A": 17.4, "surface_cell": {"a": 7.65, "b": 28.34, "gamma": 89.8}}}, "values": {"mean_surface_energy_J_per_m2": null, "ionisation_energy_eV": null, "electron_affinity_eV": null}, "ground_state": {"method": "r²SCAN+rVV10", "program": "dft", "energy_above_hull_meV_per_atom": 14, "magnetic_order": "none"}, "notes_on_the_results": {"notes": ["As cut, the slab has an electric field inside, from a polar cut or from charge that passes between its sides, and it wasn't relaxed. Another termination of this face needn't have one. Such a field tilts a slab's levels, and makes its energy depend on its thickness. So its figures are unreliable, and none is given as a value.", "The cut breaks 6.0 Ba–Se (3.51 to 3.92 Å) and 4.6 Al–Se (2.36 to 2.47 Å) bonds per nm², besides 1.4 Ba–Se (3.95 to 4.10 Å) contacts, for the two new faces together."], "on_the_method": {"known_error": "None applies, since it gives no value."}}, "run_times": {"this_property": ["The learned potential PET-OMat, first guess at the structure, which DFT may not use (24 atoms): 13 s on 4 vCPUs (AMD EPYC).", "The learned potential PET-OMat, screening and relaxations of candidate slabs, 7 runs: from 85 s (at most 128 atoms, 1 face) to 4.5 min (at most 128 atoms, 12 faces) on 16 vCPUs, summing to 18 min.", "r²SCAN+rVV10 single point, 35 runs: from 13 s (24 atoms, 24 k-points) to 14 min (144 atoms, 16 k-points, cell with vacuum) on 16 vCPUs (AMD EPYC), summing to 79 min.", "r²SCAN+rVV10 relaxation in a fixed cell, 6 runs (cell with vacuum): from 53 s (48 atoms, 6 k-points, 6 steps) to 4.2 min (72 atoms, 15 k-points, 6 steps) on 16 vCPUs (AMD EPYC), summing to 11 min.", "r²SCAN+rVV10 single point with band energies, 2 runs (72 atoms, bands at 17 k-points, cell with vacuum): 3.2 min (6 k-points) and 6.0 min (32 k-points) on 16 vCPUs (AMD EPYC).", "r²SCAN+rVV10 single point with band energies (24 atoms, 18 k-points, bands at 1 k-point): 26 s on 4 vCPUs (AMD EPYC).", "HSE06 single point with band energies (24 atoms, 18 k-points, bands at 2 k-points): 67 s on 32 vCPUs (AMD EPYC).", "HSE06 single point, 2 runs (48 atoms, cell with vacuum): 69 s (2 k-points) and 6.1 min (6 k-points) on 16 vCPUs (AMD EPYC).", "Together these used 34 vCPU-hours.", "These runs were for 9 cuts of its faces together."]}}